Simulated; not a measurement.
{"formula": "LaMgAuP2", "space_group": "P3m1", "property": "infrared spectrum", "method": {"name": "r²SCAN, from the harmonic vibrations at Γ and the Born charges", "program": "dft", "known_error": "In our tests of r²SCAN on 200 measured infrared and Raman lines of 41 crystals, half of the frequencies were within 1.6% and nine in ten within 7%, soft ones worst, but no intensity was compared with a measurement."}, "notes": ["By symmetry, the optical modes are 4A1 + 4E, seen in both Raman and infrared spectra.", "Only a few kinds of bond are examined in naming a mode's motion, so it may also stretch others.", "The lines are at their harmonic, transverse frequencies. Stability away from Γ wasn't calculated. Intensities are areas, averaged over directions and for a mole of the formula as it's written. A relative one has the largest as 100. Brackets give the direction of the field that is absorbed. Only the main shares of the kinetic energy are given.", "The values leave out spin–orbit coupling."], "values": {"infrared_active_lines": 8, "strongest_line_cm-1": 231, "its_intensity_km_per_mol": 1091, "total_intensity_km_per_mol": 3004, "highest_polar_longitudinal_frequency_cm-1": 356, "lines": [{"frequency_cm-1": 64, "symmetry": "E (⊥ c)", "relative_intensity": 0, "raman_active": true, "kinetic_energy": "Au 51%, La 31%"}, {"frequency_cm-1": 70, "symmetry": "A1 (∥ c)", "relative_intensity": 1, "raman_active": true, "kinetic_energy": "Au 53%, La 21%, P 19%"}, {"frequency_cm-1": 125, "symmetry": "E (⊥ c)", "relative_intensity": 9, "raman_active": true, "kinetic_energy": "Mg 37%, P 33%, La 29%"}, {"frequency_cm-1": 190, "symmetry": "A1 (∥ c)", "relative_intensity": 48, "raman_active": true, "kinetic_energy": "P 51%, La 44%"}, {"frequency_cm-1": 231, "symmetry": "E (⊥ c)", "relative_intensity": 100, "raman_active": true, "kinetic_energy": "P 89%", "motion": "stretches Au–P"}, {"frequency_cm-1": 260, "symmetry": "A1 (∥ c)", "relative_intensity": 19, "raman_active": true, "kinetic_energy": "P 70%, Mg 28%"}, {"frequency_cm-1": 285, "symmetry": "E (⊥ c)", "relative_intensity": 66, "raman_active": true, "kinetic_energy": "P 52%, Mg 48%", "motion": "stretches Mg–P"}, {"frequency_cm-1": 330, "symmetry": "A1 (∥ c)", "relative_intensity": 31, "raman_active": true, "kinetic_energy": "Mg 54%, P 46%", "motion": "stretches Mg–P"}]}, "structure": {"cell": {"a": 4.243, "c": 6.985}, "sites": [["La", "1a", 0, 0, 0], ["Mg", "1b", "1/3", "2/3", 0.4005], ["Au", "1c", "2/3", "1/3", 0.664], ["P", "1b", "1/3", "2/3", 0.7658], ["P", "1c", "2/3", "1/3", 0.2674]], "relaxed_in": "r²SCAN", "starting_structure": "a calculated one, made by putting other elements into a structure from the Materials Project or the Crystallography Open Database and relaxing it with the learned potential PET-OMat"}, "ground_state": {"method": "r²SCAN", "program": "dft", "energy_above_hull_meV_per_atom": 0, "magnetic_order": "none"}, "notes_on_the_results": {"notes": ["The Born charges, as means over directions and each element's atoms, are 3.94 for La, 2.09 for Mg, 0.68 for Au and −3.35 for P.", "The remaining notes are on the crystal's structure and ground state.", "At its size, the gap in r²SCAN is typically 20 to 40% too narrow, by our tests, and can be under half the real one."]}, "run_times": {"this_property": ["r²SCAN DFPT Γ-point phonons, permittivity and Born charges with their ground state (5 atoms, 243 k-points, 576-point k-mesh for the density and further k-points of its own for the field's response): 50 s on 16 vCPUs (Intel Xeon)."]}}